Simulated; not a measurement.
{"formula": "HfNi5P2", "space_group": "Immm", "property": "electric field gradients and quadrupole couplings", "method": {"name": "r²SCAN", "program": "our DFT code", "known_error": "In our tests on 74 crystals, 83 quadrupole couplings of various elements lay typically 10% from the measured ones, and within 25% four times in five, though small ones can be far off."}, "notes": ["The gradients are for atoms at rest. Vzz is the tensor's principal value of largest size. A coupling is the size of eQVzz/h, for the isotope's tabulated quadrupole moment Q (Stone, IAEA, INDC(NDS)-0833, 2021). A site's number counts its element's sites in the structure's order.", "Spin–orbit coupling is left out, which can move the gradients at and beside Hf. In our tests it moved some heavy elements' by next to nothing, and Bi's in Bi₂Se₃ by over half."], "caution": "Some of these results are doubtful; see the notes after them.", "values": {"sites": {"Hf": {"Vzz_1e21_V_per_m2": 8.12, "asymmetry": 0.61, "Vzz_axis": "along c", "isotope": "177Hf", "quadrupole_coupling_size_MHz": 662, "highest_NQR_line_MHz": 136}, "Ni1": {"Vzz_1e21_V_per_m2": -1.89, "asymmetry": 0.43, "isotope": "61Ni", "quadrupole_coupling_size_MHz": 7.41, "highest_NQR_line_MHz": 3.82}, "Ni2": {"Vzz_1e21_V_per_m2": 2.92, "asymmetry": 0.9, "isotope": "61Ni", "quadrupole_coupling_size_MHz": 11.4, "highest_NQR_line_MHz": 6.45}, "P": {"Vzz_1e21_V_per_m2": 1.94, "asymmetry": 0.39}}}, "structure": {"cell": {"a": 3.55, "b": 6.376, "c": 8.506}, "sites": [["Hf", "2a", 0, 0, 0], ["Ni", "2d", 0.5, 0, 0.5], ["Ni", "8l", 0, 0.194, 0.3513], ["P", "4j", 0.5, 0, 0.2476]], "relaxed_in": "r²SCAN", "starting_structure": "a calculated one from the Alexandria database"}, "ground_state": {"method": "r²SCAN", "program": "our DFT code", "energy_above_hull_meV_per_atom": 52, "magnetic_order": "none"}, "notes_on_the_results": {"notes": ["The gradient at Ni1 and Ni2 is less sure than the known error says. In our repeats of gradients over 0.3 × 10²¹ V/m² that passed our other checks, our DFT code's and VASP's sizes differed by over a quarter at 17 of 48 sites of Ni and 12 of 44 of Ir, against 4% of all others.", "At Ni1, Ni2 and P, a coarser mesh of k-points may change the gradient by up to a quarter, or by 0.04 × 10²¹ V/m² where it is small.", "Where the asymmetry is near 1, Vzz's sign and axis say little."]}, "run_times": {"this_property": ["Our DFT code, r²SCAN single point with electric field gradients, 2 runs (8 atoms): 18 s (2,160 k-points) and 36 s (4,320 k-points) on 16 vCPUs (AMD EPYC)."]}}